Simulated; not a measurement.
{"series": "Rh(cyclo[CCHCHCHCH])(cod)* → Rh(cod)* + cyclo[CCHCHCHCH]* (cod is 1,5-cyclooctadiene, C8H12), on the clean faces of conductors", "what_changes": "the face", "about": "These values are gathered from the members' own records, and the series may have further members that aren't given here. A pair of members is compared in the methods that have both. The methods disagree on it if two put it in opposite orders, each by more than any stated margin, and it's otherwise too close to tell if one is within that margin. Signs are counted likewise. A percentage is null where the mean size is within the margin. Agreement between methods doesn't show that they're right.", "quantities": [{"quantity": "the reaction's energy, in eV", "methods_and_checks": ["Plane-wave PAW DFT. rev-vdW-DF2 made the structures and vibrations, from starts that learned potentials proposed, and r²SCAN+rVV10, optB88-vdW and RPBE are single points on those structures. optB88-vdW is close kin to rev-vdW-DF2, so their agreement shows little, and RPBE has no dispersion, so it binds large fragments too weakly. A star marks what is adsorbed. Each fragment is alone in its cell on a clean face, where a film that grows is crowded and rough. Energies are electronic, with no zero-point energy unless they say so. Against 9 binding energies of H, O and small molecules on Ru, Rh and Ir, derived from measurements, the mean absolute error was 0.33 eV (29% of the mean size) in rev-vdW-DF2, 0.49 (43%) in r²SCAN+rVV10, 0.33 (29%) in optB88-vdW and 0.29 (25%) in RPBE. In rev-vdW-DF2, all of them were too strong. RPBE's error is mostly that of NH₃ and two alkanes, which it binds too weakly or not at all. In rev-vdW-DF2, 7 differences between them of over 0.2 eV (0.61 on average) were 25% off, and 100% had the right sign. So rev-vdW-DF2 missed our pass mark (0.2 eV and 25%, with differences under 50% off and 85% right in sign). Trends between faces are barely tested. No measured case had a halogen, a precursor or a large ligand, or was on Mo or a compound. In all 26 whole reactions that were checked against tabulated enthalpies (of metal halides, carbonyls and RuO₄), all four methods put the way from the gaseous precursor to the film too far uphill, by a mean 1.6 to 1.9 eV a molecule (47% to 57% of the mean size). Their spread doesn't show this error, and how it's shared among the steps is unknown."], "members": [{"member": "Rh(100)", "note": "Rh(cyclo[CCHCHCHCH])(cod)* has a ring that lies on the slab, and holds its Rh by only one carbon, so it's well on the way to splitting.", "rev-vdW-DF2": 0.55, "r²SCAN+rVV10": 0.62, "optB88-vdW": 0.45, "RPBE": 0.07}, {"member": "Rh(111)", "note": "Rh(cyclo[CCHCHCHCH])(cod)* has a ring that lies on the slab, and holds its Rh by only one carbon, so it's well on the way to splitting.", "rev-vdW-DF2": 0.57, "r²SCAN+rVV10": 0.56, "optB88-vdW": 0.55, "RPBE": 0.36}, {"member": "Rh(211)", "note": "Rh(cyclo[CCHCHCHCH])(cod)* has a ring that lies on the slab, and holds its Rh by only one carbon, so it's well on the way to splitting.", "rev-vdW-DF2": -0.37, "r²SCAN+rVV10": -0.5, "optB88-vdW": -0.37, "RPBE": -0.35}], "agreement": {"margin": 0.05, "all methods but RPBE": {"on_each_member's_sign": {"agree": 3, "disagree": 0}, "on_each_pair's_order": {"agree": 2, "disagree": 1}}, "all methods": {"on_each_member's_sign": {"agree": 3, "disagree": 0}, "on_each_pair's_order": {"agree": 2, "disagree": 1}}, "r²SCAN+rVV10 against rev-vdW-DF2": {"on_each_member's_sign": {"agree": 3, "disagree": 0}, "on_each_pair's_order": {"agree": 2, "disagree": 0, "too_close_to_tell": 1}, "mean_difference": -0.0233, "mean_absolute_difference_as_percent_of_the_mean_size": 14.1, "mean_absolute_difference_in_changes_between_members_as_percent_of_their_mean_size": 21.3}, "optB88-vdW against rev-vdW-DF2": {"on_each_member's_sign": {"agree": 3, "disagree": 0}, "on_each_pair's_order": {"agree": 2, "disagree": 0, "too_close_to_tell": 1}, "mean_difference": -0.04, "mean_absolute_difference_as_percent_of_the_mean_size": 8.1, "mean_absolute_difference_in_changes_between_members_as_percent_of_their_mean_size": 10.6}, "RPBE against rev-vdW-DF2": {"on_each_member's_sign": {"agree": 3, "disagree": 0}, "on_each_pair's_order": {"agree": 2, "disagree": 0, "too_close_to_tell": 1}, "mean_difference": -0.223, "mean_absolute_difference_as_percent_of_the_mean_size": 47.7, "mean_absolute_difference_in_changes_between_members_as_percent_of_their_mean_size": 53.2}}}, {"quantity": "the barrier, as the rise from the reactants to the highest of them, the top and the products, in eV", "methods_and_checks": ["Plane-wave PAW DFT. rev-vdW-DF2 made the structures and vibrations, from starts that learned potentials proposed, and r²SCAN+rVV10, optB88-vdW and RPBE are single points on those structures. optB88-vdW is close kin to rev-vdW-DF2, so their agreement shows little, and RPBE has no dispersion, so it binds large fragments too weakly. A star marks what is adsorbed. Each fragment is alone in its cell on a clean face, where a film that grows is crowded and rough. Energies are electronic, with no zero-point energy unless they say so. Against 15 barriers of small molecules on Ru, Rh, Ir and NiAl, derived from measurements (three are those of functionals that match molecular beams, one of them RPBE), the mean absolute error was 0.41 eV (46% of the mean size) in rev-vdW-DF2, 0.50 (55%) in r²SCAN+rVV10, 0.35 (39%) in optB88-vdW and 0.16 (18%) in RPBE. On average rev-vdW-DF2 put the 7 from the gas 0.56 eV (77%) too low, the 5 splittings on the surface 0.29 eV (31%) too low and the 3 recombinations 0.28 eV (22%) too high. In rev-vdW-DF2, 29 differences between them of over 0.2 eV (0.87 on average) were 58% off, and 86% had the right sign. So rev-vdW-DF2 missed our pass mark (0.2 eV and 25%, with differences under 50% off and 85% right in sign). RPBE met it. Trends between faces are barely tested. No measured case had a halogen, a precursor or a large ligand, or was on Mo or a silicide. In all 26 whole reactions that were checked against tabulated enthalpies (of metal halides, carbonyls and RuO₄), all four methods put the way from the gaseous precursor to the film too far uphill, by a mean 1.6 to 1.9 eV a molecule (47% to 57% of the mean size). Their spread doesn't show this error, and how it's shared among the steps is unknown."], "members": [{"member": "Rh(100)", "note": "Rh(cyclo[CCHCHCHCH])(cod)* has a ring that lies on the slab, and holds its Rh by only one carbon, so it's well on the way to splitting.", "rev-vdW-DF2": 0.63, "r²SCAN+rVV10": 0.69, "optB88-vdW": 0.56, "RPBE": 0.33}, {"member": "Rh(111)", "note": "Rh(cyclo[CCHCHCHCH])(cod)* has a ring that lies on the slab, and holds its Rh by only one carbon, so it's well on the way to splitting.", "rev-vdW-DF2": 0.72, "r²SCAN+rVV10": 0.74, "optB88-vdW": 0.67, "RPBE": 0.54}, {"member": "Rh(211)", "note": "On the lowest proposed path DFT found no saddle, and its products relaxed straight back to the reactants. The path may rise further, so the barrier is a lower bound for it. Rh(cyclo[CCHCHCHCH])(cod)* has a ring that lies on the slab, and holds its Rh by only one carbon, so it's well on the way to splitting.", "rev-vdW-DF2": 0.54, "r²SCAN+rVV10": 0.55, "optB88-vdW": 0.52, "RPBE": 0.51}], "agreement": {"margin": 0.05, "all methods but RPBE": {"on_each_member's_sign": {"agree": 3, "disagree": 0}, "on_each_pair's_order": {"agree": 1, "disagree": 0, "too_close_to_tell": 2}}, "all methods": {"on_each_member's_sign": {"agree": 3, "disagree": 0}, "on_each_pair's_order": {"agree": 0, "disagree": 1, "too_close_to_tell": 2}}, "r²SCAN+rVV10 against rev-vdW-DF2": {"on_each_member's_sign": {"agree": 3, "disagree": 0}, "on_each_pair's_order": {"agree": 2, "disagree": 0, "too_close_to_tell": 1}, "mean_difference": 0.03, "mean_absolute_difference_as_percent_of_the_mean_size": 4.8, "mean_absolute_difference_in_changes_between_members_as_percent_of_their_mean_size": 27.8}, "optB88-vdW against rev-vdW-DF2": {"on_each_member's_sign": {"agree": 3, "disagree": 0}, "on_each_pair's_order": {"agree": 2, "disagree": 0, "too_close_to_tell": 1}, "mean_difference": -0.0467, "mean_absolute_difference_as_percent_of_the_mean_size": 7.4, "mean_absolute_difference_in_changes_between_members_as_percent_of_their_mean_size": 27.8}, "RPBE against rev-vdW-DF2": {"on_each_member's_sign": {"agree": 3, "disagree": 0}, "on_each_pair's_order": {"agree": 1, "disagree": 1, "too_close_to_tell": 1}, "mean_difference": -0.17, "mean_absolute_difference_as_percent_of_the_mean_size": 27.0, "mean_absolute_difference_in_changes_between_members_as_percent_of_their_mean_size": 150.0}}}]}